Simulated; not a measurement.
{"formula": "C9H7BrCuN3O2", "space_group": "P-1", "property": "surface energy and band edges", "of": {"face": "(1 0 3)", "termination": "2 H (out of C3H2), with O (out of O2NH) at 0.22 Å, C2NHBr (out of C3N2HBr) at 0.42 Å, half a plane of C at 0.71 Å, CN (out of C3N2HBr) at 0.93 Å, ONH (out of O2NH) at 1.16 Å, 3 C (out of C3H2) at 1.34 Å and CuH at 1.66 Å beneath it as cut"}, "method": {"name": "r²SCAN+rVV10 on a slab, with HSE06 for the band edges that are marked so", "program": "dft", "known_error": "In our tests on ten faces, ionisation energies were on average 0.4 eV off in HSE06 and 0.8 in r²SCAN, and up to 1.1 and 1.7 too low (MgO), and seven faces' affinities 0.3 and 0.4 eV off on average, and up to 0.9 and 1.2; the surface energy is untested."}, "notes": ["The band edges are the crystal's own, and leave out the face's states in the gap.", "Layers, chains or molecules can stay where the learned potential left them, with forces under the limit, so the outer atoms' moves are unsure.", "The cut isn't flat, but goes round some atoms.", "The slab is bare and stoichiometric. A learned potential (PET-OMat) chose its cut and starting positions, from which r²SCAN+rVV10 relaxed it, with its middle held. A reconstruction may have been missed.", "The remaining notes are on the crystal's structure and ground state.", "r²SCAN binds monovalent Cu in halides too weakly against divalent Cu and the metal, by 0.3 to 0.5 eV for each Cu atom in our tests against measurement. So it makes the real CuCl, CuBr and CuI unstable, and halides with less Cu too stable.", "r²SCAN+rVV10 puts Cu's and Ag's filled d levels too high, so such a compound's gap is typically 0.6 to 1.1 eV too narrow, and can close."], "caution": "The crystal's structure or ground state is in some doubt; see the notes after the results.", "structure": {"cell": {"a": 3.817, "b": 6.545, "c": 18.877, "alpha": 93.52, "beta": 91.83, "gamma": 96.35}, "sites": [["Cu", "2i", 0.1232, 0.198, 0.0222], ["C", "2i", -0.0036, 0.9107, 0.8284], ["C", "2i", 0.1529, 0.6196, 0.8501], ["C", "2i", 0.2036, 0.8342, 0.4307], ["C", "2i", 0.474, 0.3469, 0.746], ["C", "2i", 0.3789, 0.5392, 0.7302], ["C", "2i", 0.442, 0.5116, 0.3894], ["C", "2i", 0.3482, 0.7053, 0.3745], ["C", "2i", 0.6106, 0.2255, 0.6935], ["C", "2i", 0.4215, 0.6113, 0.6627], ["O", "2i", 0.1733, 0.78, 0.492], ["O", "2i", 0.1117, 0.0097, 0.4103], ["N", "2i", -0.0023, 0.2254, 0.1198], ["N", "2i", 0.1303, 0.8487, 0.7688], ["N", "2i", 0.2309, 0.6619, 0.783], ["H", "2i", 0.1113, 0.9444, 0.1639], ["H", "2i", 0.2106, 0.4835, 0.8757], ["H", "2i", 0.0076, 0.0892, 0.4509], ["H", "2i", 0.4416, 0.2914, 0.7986], ["H", "2i", 0.4072, 0.4571, 0.442], ["H", "2i", 0.6843, 0.0757, 0.7049], ["H", "2i", 0.345, 0.7605, 0.6516], ["Br", "2i", 0.4027, 0.7583, 0.053]], "relaxed_in": "r²SCAN+rVV10", "starting_structure": "a measured one from the Crystallography Open Database", "slab": {"atoms": 276, "thickness_A": 19.1, "surface_cell": {"a": 6.54, "b": 22.39, "gamma": 89.7}}}, "values": {"surface_energy_J_per_m2": 0.23, "ionisation_energy_eV": 4.9, "electron_affinity_eV": 3.72, "ionisation_energy_hse06_eV": 5.72, "electron_affinity_hse06_eV": 3.44, "gap_at_face_eV": 0.98, "filled_surface_states_above_valence_top_eV": 0.2, "tensile_surface_stress_averaged_over_directions_N_per_m": 0.0, "outer_atoms_move_out_from_slab_middle_A": {"H": {"least": -0.02, "greatest": 0.19}}}, "ground_state": {"method": "r²SCAN+rVV10", "program": "dft", "energy_above_hull_meV_per_atom": 228, "magnetic_order": "none"}, "notes_on_the_results": {"notes": ["The cut breaks 1.4 Cu–Br (2.34 Å) bonds per nm², besides 1.4 H···O (1.56 Å) hydrogen bonds, for the two new faces together.", "Another cut of this face gives 0.17 J/m².", "The remaining notes are on the crystal's structure and ground state.", "The crystal's relaxation moved far from the starting structure.", "Its volume ends 10% smaller and its cell's b ends 13% shorter than in the measured structure from which it began. The calculation leaves out thermal and zero-point expansion."]}, "run_times": {"this_property": ["The learned potential PET-OMat, first guess at the structure, which DFT may not use (46 atoms): 37 s on 4 vCPUs (AMD EPYC).", "The learned potential PET-OMat, screening and relaxations of candidate slabs, 6 runs: from 7 s (at most 128 atoms) to 28 min (at most 200 atoms, 11 faces) on 16 vCPUs (AMD EPYC), summing to 57 min.", "r²SCAN+rVV10 relaxation in a fixed cell, 10 runs (3 k-points, cell with vacuum): from 2.0 min (184 atoms, 14 steps) to 6.7 min (276 atoms, 22 steps) on 16 vCPUs (AMD EPYC), summing to 35 min.", "r²SCAN+rVV10 single point, 18 runs: from 11 s (46 atoms, 32 k-points) to 1.9 min (276 atoms, 6 k-points, cell with vacuum) on 16 vCPUs (AMD EPYC), summing to 17 min.", "r²SCAN+rVV10 single point with band energies, 7 runs: from 7 s (46 atoms, 18 k-points, bands at 1 k-point) to 3.5 min (276 atoms, 6 k-points, bands at 11 k-points, cell with vacuum) on 16 vCPUs (AMD EPYC), summing to 16 min.", "HSE06 single point with band energies (46 atoms, 36 k-points, bands at 4 k-points): 79 s on 32 vCPUs (AMD EPYC).", "HSE06 single point, 5 runs (184 atoms, 2 k-points, cell with vacuum): 2.5 to 3.3 min each on 16 vCPUs (AMD EPYC), summing to 14 min.", "Together these used 38 vCPU-hours.", "These runs were for 5 cuts of its faces together."]}}